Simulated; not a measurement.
{"formula": "MnPd3Ag2", "space_group": "Cmmm", "property": "orbital make-up of the electronic states", "method": {"name": "r²SCAN, with Löwdin's projections of the states", "program": "our DFT code", "known_error": "In our tests on 61 crystals, our DFT code and VASP agreed within 0.05 eV on a centre and 1 point on a share nine times in ten, but another choice of orbitals often changes a share by 10 to 60% of itself, and typically moves a centre by 0.1 eV, or by 0.3 for an early metal's d and 0.7 for a metal's p."}, "notes": ["Our DFT code projects the states on free atoms' orbitals, made orthogonal by Löwdin's method, and our own script averages over energy, so counts and shares are approximate.", "A shell's centre is the mean energy of the middle 80% of its filled states, over all its element's atoms, and its marks are the means around their 10% and 90% points. Its count includes its share of the bonds, so a formally empty shell has one too.", "Energies are from the Fermi level, and states are counted down to −12 eV. A shell may have gaps between its marks, so its centre is a mean and needn't be a level. Weight in a distant band can pull a mark far out, and the centre too.", "Densities of states are of both spins, and are converged to about 5%, except beside narrow peaks and in dips. Those at the Fermi level are averaged over about 0.1 eV, so beside a steep edge they take in its tail.", "The remaining notes are on the crystal's structure and ground state.", "r²SCAN can give a metal moments that are too large, or that the real one lacks, and can choose the wrong order."], "caution": "Some of these results are doubtful; see the notes after them.", "values": {"filled_shells": {"Mn 3d": {"electrons_per_atom": 5.4, "centre_eV": -3.11, "lower_mark_eV": -4.6, "upper_mark_eV": -1.3}, "Pd 4d": {"electrons_per_atom": 9.5, "centre_eV": -2.38, "lower_mark_eV": -4.6, "upper_mark_eV": -0.9}, "Ag 4d": {"electrons_per_atom": 9.8, "centre_eV": -4.4, "lower_mark_eV": -5.5, "upper_mark_eV": -2.2}}, "states_at_the_fermi_level_per_eV_per_atom": 0.2, "mean_states_per_eV_per_atom_in_ranges_from_the_fermi_level": {"−1.5 to 0 eV": 1.12, "−0.3 to 0 eV": 0.3, "0 to 0.3 eV": 0.2, "0 to 1.5 eV": 0.3}, "shares_at_the_fermi_level_percent": {"Pd 4d": 30, "Mn 3d": 7, "Ag 4d": 7, "the rest": 56}, "states_at_the_fermi_level_per_eV_per_atom_of_its_element": {"Mn 3d": 0.088, "Pd 4d": 0.12, "Ag 4d": 0.04}}, "structure": {"cell": {"a": 4.113, "b": 12.364, "c": 7.387}, "sites": [["Mn", "4i", 0, 0.1645, 0], ["Pd", "4k", 0, 0, 0.2431], ["Pd", "8n", 0, 0.3302, 0.2348], ["Ag", "2b", 0.5, 0, 0], ["Ag", "2c", 0.5, 0, 0.5], ["Ag", "4j", 0, 0.1674, 0.5]], "relaxed_in": "r²SCAN", "starting_structure": "a calculated one from the Alexandria database"}, "ground_state": {"method": "r²SCAN", "program": "our DFT code", "energy_above_hull_meV_per_atom": 22, "magnetic_order": "antiferromagnetic"}, "notes_on_the_results": {"notes": ["Within 1.5 eV of the Fermi level the density of states, per eV and atom and averaged over about 0.1 eV, is highest (1.98) at the lower end of that range. Within 1.5 eV of the Fermi level it is lowest (0.18) at +0.10 eV.", "The rest of the states lies in shells that aren't named, such as most elements' outer s, or in no orbital, as between the atoms. At the Fermi level it is so large that the named shells are a poor description. Most metals' empty p shells aren't projected on, so their neighbours' counts and shares take in part of that weight."]}, "run_times": {"this_property": ["Our DFT code, r²SCAN single point with density of states (24 atoms, 9×9×9 k-mesh, 17×17×17 k-mesh for the density of states, spin-polarised): 5.8 min on 16 vCPUs (AMD EPYC)."]}}